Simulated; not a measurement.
{"molecule": "HfEt", "what": "How ethylhafnium ionises, takes up an electron and breaks into ions, in the gas", "formula": "C2H5Hf", "ligands": {"Et": "ethyl"}, "about": "Each species is calculated as one molecule in vacuum, in its lowest form found. Molecules are chosen to fill series, and some have never been made.", "series": ["The ions of MEt, in the gas", "The ions of HfX, in the gas", "The ions of HfEtClₙ, in the gas", "The ions of HfEt(NMe2)ₙ, in the gas", "Ions by the loss of Et from MEt, in the gas", "Ions by the loss of X from HfX, in the gas", "Ions by the loss of Et from HfEtClₙ, in the gas", "Ions by the loss of Et from HfEt(NMe2)ₙ, in the gas"], "method": {"program": "PySCF 2.15.1, with density fitting. Our own code converges most of its orbitals, by direct minimisation, moves the atoms, and does some of its sums in a faster order.", "structures": "Relaxed in ωB97X-D3(BJ) and def2-TZVP (def2-SVP on C and H past 12 atoms), with core potentials beyond Kr, and with diffuse s and p functions for an anion. Differences of its forces gave the harmonic vibrations. Hirshfeld's charges and spins rest on spherical, spin-restricted Hartree–Fock atoms in their ground configurations, with fractional fillings.", "search": "A neutral's shapes, conformers and spins were searched with the learned potential OrbMol-v2, and then with DFT. Each ion was relaxed in its likely spins, first in def2-SVP, from the neutral's structure, from forms that the potential proposed and, with up to 8 atoms, from stretched and bent ones. It's the lowest form that any start reached, even if its bonds changed. Other isomers weren't searched for, and may lie lower.", "energies": "Differences of single points on those structures, with all electrons and scalar relativity (X2C), in x2c-TZVPPall with diffuse s, p and d functions (on H, x2c-TZVPall with a diffuse s). Each electronic state is the lowest found in ωB97X-D3(BJ), and the other methods start from it. Open shells are unrestricted, and so is a singlet where that was found to lower it. The main method is ωB97M-V, whose VV10 term is added after convergence, and B2GP-PLYP is a double hybrid. Each species has the spin that is lowest in ωB97M-V, unless all three other functionals put another lower. PBE0, and r²SCAN more so, tend to spread a hole or an extra electron too widely, which makes such ions too stable. An anion counts only if it holds its electron, in ωB97M-V and at its own structure, since the energy of one that doesn't depends on the basis.", "CCSD(T)": "On BHandHLYP's determinant of the same state, in x2c-QZVPPall with diffuse s to f functions (on H, x2c-TZVPPall with diffuse s and p). The empty orbitals are cut to the natural ones with fillings over about 10⁻⁴, and MP2 adds the rest. The valence is correlated, with the outer core of groups 1 to 12 and the filled d shell of groups 13 and 14. It isn't extrapolated to a complete basis.", "shared_terms": "Every method's value includes the same spin–orbit shift, from two-component X2C with Boettger's screening, in a split-valence basis, with 30% exact and 70% non-collinear Slater exchange, whose spin part is scaled where a transition metal's spin would otherwise change. In tests that scaling itself lowered a state by up to 0.14 eV (2% of an ionisation energy), and which states had it isn't recorded. The shift can also miss much of a degenerate level's lowering, which matters most in small radicals of heavy metals. Adiabatic values and thresholds are for 0 K, with the same unscaled zero-point energies. Vertical ones have none. An affinity is positive where the anion lies below the neutral.", "neutrals_whose_search_was_refined_in_PBE0-D3(BJ)_in_dft": ["HfEt", "C2H5"]}, "checks_against_measurements": ["On 24 measured vertical ionisation energies of transition metals' compounds (d⁰ and d¹⁰ halides and oxides, metallocenes and two carbonyls), ωB97M-V is off by a mean of 0.22 eV (2.3%), which passes the limit of 5% that was set beforehand, as do its trends. It had no case like this one, so this counts as unchecked.", "On 23 measured adiabatic ionisation energies of transition metals' compounds (small oxides, carbonyls, Cp compounds and three monofluorides), ωB97M-V is off by a mean of 0.22 eV (2.9%), which passes the limit of 5% that was set beforehand, as do its trends. It had no case like this one, so this counts as unchecked.", "On 36 measured adiabatic electron affinities of transition metals' compounds (mostly oxides and carbonyls, with only two halides), ωB97M-V is off by a mean of 0.20 eV (9.8%), which passes the limit of 12% that was set beforehand, as do its trends. It had no case like this one, so this counts as unchecked.", "On 14 measured vertical detachment energies (two thirds of them of metal halides' closed-shell anions), ωB97M-V is off by a mean of 0.13 eV (2.7%), but that is too few to judge. It gave no value for 1 more. Its mean signed error is -2.0%, and its largest is 0.22 eV. Its differences between related molecules are 17% off, and 5 of the 5 that are clearly not zero have the right sign. The other methods' mean errors are PBE0-D3(BJ) 11.1% on 14, r²SCAN-D4 15.0% on 14, B2GP-PLYP-D3(BJ) 5.4% on 14, CCSD(T) 1.2% on 14.", "On 16 measured thresholds of dissociative ionisation (of halomethanes, three hydrides and three carbonyls), ωB97M-V is off by a mean of 0.25 eV (2.1%), which passes the limit of 3% that was set beforehand, as do its trends. It had no case like this one, so this counts as unchecked.", "Vertical affinities and the other thresholds have no check of their own."], "check_of_the_search": "120 of these molecules, of up to 25 atoms, were drawn at random and calculated again from other starts, with twice the search. Of 63 main-group ones, 59 kept their ionisation energies and adiabatic affinity within 0.05 eV (about 0.5% of an ionisation energy), and in 1 a value changed by over 0.2 eV or only one search found the ion. Of 57 with a transition metal, 54 kept their ionisation energies and adiabatic affinity within 0.05 eV (about 0.5% of an ionisation energy), and in none a value changed by over 0.2 eV or only one search found the ion.", "check_in_a_second_code": "Psi4 1.11 repeated ωB97M-V's single points for 56 small molecules drawn at random, from its own first guess and with no search for the electronic state. Of 99 adiabatic ionisation energies and affinities, 88 agree within 0.02 eV (about 0.2% of an ionisation energy, or 1% of an affinity), and 9 differ by over 0.1 eV. In 8 of those Psi4's total energies are the higher, as they would be if it stopped in a higher state. The median difference is 0.3 meV. ", "doubts": ["One determinant may give only part of the spin–orbit lowering of the free Hf, so thresholds that produce it may be too high.", "One determinant may give only part of the spin–orbit lowering of the free Hf⁺, so thresholds that produce it may be too high.", "Some of these results are doubtful; see the notes after them."], "ionisation": {"vertical_ionisation_energy": {"eV": {"ωB97M-V": 6.29, "PBE0-D3(BJ)": 6.25, "r²SCAN-D4": 6.19, "B2GP-PLYP-D3(BJ)": 6.27, "CCSD(T)": 6.37}, "agreement": "They agree on its sign, and span 0.18 eV (3% of ωB97M-V's).", "of_which_eV": {"spin–orbit": 0.09}}, "adiabatic_ionisation_energy": {"the_ion_is": "rearranged", "eV": {"ωB97M-V": 6.26, "PBE0-D3(BJ)": 6.19, "r²SCAN-D4": 6.12, "B2GP-PLYP-D3(BJ)": 6.26, "CCSD(T)": 6.38}, "agreement": "They agree on its sign, and span 0.26 eV (4% of ωB97M-V's).", "of_which_eV": {"zero-point": 0.01, "spin–orbit": 0.16}}, "the_ion's_relaxation_from_the_neutral's_structure_in_ωB97M-V_eV": -0.11, "the_orbital_that_is_emptied_in_ωB97M-V": {"percent_on": {"Hf 5d": 85, "Hf 6s": 6, "beyond the free atoms' filled and partly filled shells": 9}, "rms_radius_Å": 1.5, "note": "One of the two states is a broken-symmetry singlet, which can make this orbital too local.", "without_that_electron_it_is_a": "singlet"}, "notes": ["HfEt⁺ has 1 new Hf–C contact at a bonding distance (2.59 Å) and 1 new Hf–H contact at a bonding distance (2.33 Å).", "A spectrum is unlikely to show the adiabatic value, since that form is so unlike the neutral, and a barrier may lie between them."]}, "attachment": {"adiabatic_electron_affinity": {"eV": {"ωB97M-V": -0.04, "PBE0-D3(BJ)": 0.19, "r²SCAN-D4": 0.31, "B2GP-PLYP-D3(BJ)": 0.0, "CCSD(T)": 0.11}, "agreement": "They leave its sign open, as one is within 0.05 eV of zero, and span 0.35 eV.", "of_which_eV": {"zero-point": 0.02, "spin–orbit": -0.07}}, "anion's_vertical_detachment_energy": {"eV": {"ωB97M-V": -0.01, "PBE0-D3(BJ)": 0.23, "r²SCAN-D4": 0.33, "B2GP-PLYP-D3(BJ)": 0.04, "CCSD(T)": 0.13}, "agreement": "They leave its sign open, as one is within 0.05 eV of zero, and span 0.34 eV.", "of_which_eV": {"spin–orbit": -0.07}}, "the_extra_electron's_orbital_in_the_relaxed_anion_in_ωB97M-V": {"percent_on": {"Hf 5d": 92, "beyond the free atoms' filled and partly filled shells": 7}, "rms_radius_Å": 1.7, "without_that_electron_it_is_a": "doublet"}, "notes": ["At the neutral's structure, HfEt⁻ isn't bound in these calculations, so no vertical affinity is given.", "In ωB97M-V the anion lies above the neutral and a free electron, so it's at best metastable."]}, "breaking": {"a_threshold_is": "The least energy that an electron has to bring, for two parts at rest in their lowest forms. An ion can appear later than that, since no barrier or rate of breaking is calculated, and attachment happens only at the molecule's resonances, which aren't calculated either. A negative threshold means that the step gives out energy. To break a bond into neutrals or an ion pair, an electron usually has to excite the molecule first, which can take several eV more than the energy given. Only the breaks that are listed were calculated, and another, such as one within a ligand or the loss of H2 or HX, may need less.", "breaks": [{"parts": [{"species": "Hf", "name": "hafnium atom", "spins": {"Hf": "triplet", "Hf⁺": "doublet"}, "in_ωB97M-V_eV": {"adiabatic ionisation energy": 6.46}, "notes": ["No form of Hf⁻ was found that holds its electron and lies less than 1 eV above Hf, in ωB97X-D3(BJ) and without zero-point energy."]}, {"species": "C2H5", "name": "ethyl radical", "spins": {"C2H5": "doublet", "C2H5⁺": "singlet", "C2H5⁻": "singlet"}, "in_ωB97M-V_eV": {"adiabatic ionisation energy": 7.99, "adiabatic electron affinity": -0.24}}], "thresholds": [{"bond dissociation energy at 0 K": "HfEt → Hf + C2H5", "eV": {"ωB97M-V": 2.71, "PBE0-D3(BJ)": 2.7, "r²SCAN-D4": 2.61, "B2GP-PLYP-D3(BJ)": 2.73, "CCSD(T)": 2.74}, "agreement": "They agree on its sign, and span 0.13 eV (5% of ωB97M-V's).", "of_which_eV": {"zero-point": -0.07, "spin–orbit": 0.04}}, {"dissociative ionisation": "e⁻ + HfEt → Hf⁺ + C2H5 + 2 e⁻", "eV": {"ωB97M-V": 9.16, "PBE0-D3(BJ)": 9.27, "r²SCAN-D4": 9.16, "B2GP-PLYP-D3(BJ)": 9.22, "CCSD(T)": 9.18}, "agreement": "They agree on its sign, and span 0.11 eV (1% of ωB97M-V's).", "of_which_eV": {"zero-point": -0.07, "spin–orbit": -0.14}, "dissociation_energy_of_HfEt⁺_into_these_in_ωB97M-V_eV": 2.9}, {"dissociative ionisation": "e⁻ + HfEt → Hf + C2H5⁺ + 2 e⁻", "eV": {"ωB97M-V": 10.7, "PBE0-D3(BJ)": 10.86, "r²SCAN-D4": 10.9, "B2GP-PLYP-D3(BJ)": 10.82, "CCSD(T)": 10.83}, "agreement": "They agree on its sign, and span 0.20 eV (2% of ωB97M-V's).", "of_which_eV": {"zero-point": -0.03, "spin–orbit": 0.04}, "dissociation_energy_of_HfEt⁺_into_these_in_ωB97M-V_eV": 4.44}, {"dissociative attachment": "e⁻ + HfEt → Hf + C2H5⁻", "eV": {"ωB97M-V": 2.95, "PBE0-D3(BJ)": 3.09, "r²SCAN-D4": 3.05, "B2GP-PLYP-D3(BJ)": 3.07, "CCSD(T)": 2.97}, "agreement": "They agree on its sign, and span 0.14 eV (5% of ωB97M-V's).", "of_which_eV": {"zero-point": -0.11, "spin–orbit": 0.04}, "dissociation_energy_of_HfEt⁻_into_these_in_ωB97M-V_eV": 2.91}, {"ion pair": "e⁻ + HfEt → Hf⁺ + C2H5⁻ + e⁻", "eV": {"ωB97M-V": 9.41, "PBE0-D3(BJ)": 9.66, "r²SCAN-D4": 9.6, "B2GP-PLYP-D3(BJ)": 9.56, "CCSD(T)": 9.4}, "agreement": "They agree on its sign, and span 0.26 eV (3% of ωB97M-V's).", "of_which_eV": {"zero-point": -0.11, "spin–orbit": -0.14}}]}], "notes": ["In ωB97M-V the lowest dissociative ionisation here is e⁻ + HfEt → Hf⁺ + C2H5 + 2 e⁻, at 9.16 eV. It's the lowest in the other methods too."]}, "structures": [{"species": "HfEt", "spin": "doublet", "⟨S²⟩_in_ωB97M-V": 0.76, "in_ωB97X-D3(BJ)": {"parts": [{"part": "Hf", "count": 1, "Hirshfeld_charge_e": 0.2, "Hirshfeld_spin": 0.98}, {"part": "Et", "count": 1, "distances_Å": {"Hf–C": 2.167}, "Hirshfeld_charge_e": -0.2, "Hirshfeld_spin": 0.02}], "zero_point_energy_eV": 1.691, "harmonic_wavenumbers_cm⁻¹": "5 83 400 469 864 890 1005 1192 1228 1410 1425 1496 1511 3009 3038 3056 3100 3102", "atoms_Å": "Hf 0.000 0.000 0.000; C 0.879 0.863 -2.805; C 0.715 1.483 -1.410; H -0.068 0.464 -3.182; H 1.593 0.032 -2.795; H 1.239 1.587 -3.542; H -0.004 2.316 -1.422; H 1.668 1.882 -1.032"}}, {"species": "HfEt⁺", "spin": "singlet", "⟨S²⟩_in_ωB97M-V": 0.35, "spins_relaxed": ["singlet", "triplet"], "electronic_energies_of_other_low_spins_over_this_one_eV": {"triplet": {"ωB97M-V": 0.34, "PBE0-D3(BJ)": 0.12, "r²SCAN-D4": 0.08, "B2GP-PLYP-D3(BJ)": 0.21}}, "starts_relaxed": {"by the learned potential": 20, "by DFT": 6}, "in_ωB97X-D3(BJ)": {"parts": [{"part": "Hf", "count": 1, "Hirshfeld_charge_e": 0.9, "Hirshfeld_spin": 0.0}, {"part": "Et", "count": 1, "distances_Å": {"Hf–C": 2.088}, "Hirshfeld_charge_e": 0.1, "Hirshfeld_spin": 0.0}], "zero_point_energy_eV": 1.702, "harmonic_wavenumbers_cm⁻¹": "101 213 387 564 848 854 989 1144 1187 1407 1431 1451 1520 2814 3074 3116 3172 3184", "atoms_Å": "Hf 0.000 0.000 0.000; C 1.009 0.293 -2.367; C 1.256 1.205 -1.153; H 0.229 0.673 -3.026; H 0.689 -0.748 -2.100; H 1.922 0.117 -2.936; H 2.282 1.130 -0.774; H 1.005 2.251 -1.321"}}, {"species": "HfEt⁻", "spin": "triplet", "⟨S²⟩_in_ωB97M-V": 2.02, "spins_relaxed": ["singlet", "triplet", "quintet"], "electronic_energies_of_other_low_spins_over_this_one_eV": {"singlet": {"ωB97M-V": 0.15, "PBE0-D3(BJ)": 0.09, "r²SCAN-D4": 0.06, "B2GP-PLYP-D3(BJ)": 0.17, "note": "This is a mixture of spins (⟨S²⟩ is 1.01 in ωB97M-V), so the pure singlet's gap may differ much. It's probably about twice as large."}}, "starts_relaxed": {"by the learned potential": 30, "by DFT": 8}, "in_ωB97X-D3(BJ)": {"parts": [{"part": "Hf", "count": 1, "Hirshfeld_charge_e": -0.56, "Hirshfeld_spin": 1.93}, {"part": "Et", "count": 1, "distances_Å": {"Hf–C": 2.242}, "Hirshfeld_charge_e": -0.44, "Hirshfeld_spin": 0.07}], "zero_point_energy_eV": 1.668, "harmonic_wavenumbers_cm⁻¹": "86 122 346 356 872 882 1022 1171 1228 1398 1426 1497 1508 2916 2958 2993 3053 3082", "atoms_Å": "Hf 0.000 0.000 0.000; C -0.039 1.722 2.834; C 0.837 1.231 1.677; H -0.502 0.880 3.361; H 0.502 2.314 3.587; H -0.861 2.347 2.466; H 1.674 0.611 2.056; H 1.312 2.085 1.156"}}], "notes_on_the_results": {"doubts": ["In ωB97M-V, HfEt⁺ is a mixture of spins (⟨S²⟩ is 0.35, against 0.00 for a pure singlet), and no energy is corrected for that.", "In ωB97M-V, Hf⁺ is a mixture of spins (⟨S²⟩ is 0.91, against 0.75 for a pure doublet), and no energy is corrected for that.", "In ωB97M-V, HfEt⁺ at the neutral's structure is a mixture of spins (⟨S²⟩ is 0.35, against 0.00 for a pure singlet), and no energy is corrected for that.", "HfEt⁻ holds its electron so weakly that more diffuse functions might bind it markedly more."]}, "run_times": ["ωB97X-D3(BJ) relaxations of a neutral species, with its vibrations, and its single points in four functionals and with spin–orbit coupling, and its ions at that structure, its Hartree–Fock orbitals and its dipole in small fields, in PySCF, 3 runs (1 to 8 atoms): 108 to 1,616 s each on 4 vCPUs (AMD EPYC).", "CCSD(T) in a quadruple-zeta basis, in PySCF, 3 runs (8 atoms): 169 to 735 s each on 8 vCPUs (AMD EPYC, Intel Xeon).", "search over the ions' shapes, conformers and spins, with the learned potential OrbMol-v2, 2 runs (7 to 8 atoms): 26 to 40 s each on 4 vCPUs (AMD EPYC).", "ωB97X-D3(BJ) relaxations of a cation, with its vibrations, and its single points in four functionals and with spin–orbit coupling, in PySCF, 3 runs (1 to 8 atoms): 83 to 875 s each on 4 vCPUs (AMD EPYC).", "ωB97X-D3(BJ) relaxations of an anion, with its vibrations, and its single points in four functionals and with spin–orbit coupling, in PySCF, 2 runs (7 to 8 atoms): 101 to 1,404 s each on 4 vCPUs (AMD EPYC, Intel Xeon).", "CCSD(T) in a quadruple-zeta basis, in PySCF, 5 runs (1 to 7 atoms): 15 to 58 s each on 4 vCPUs (AMD EPYC).", "ωB97X-D3(BJ) relaxations of an anion, in PySCF (1 atoms): 20 s on 4 vCPUs (AMD EPYC).", "a repeat of two charges' ωB97M-V single points, for the orbital between them, in PySCF (8 atoms): 53 s on 4 vCPUs (AMD EPYC)."]}